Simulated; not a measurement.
{"formula": "NiIrP", "space_group": "F-43m", "property": "orbital make-up of the electronic states", "method": {"name": "r²SCAN, with Löwdin's projections of the states", "program": "our DFT code", "known_error": "In our tests on 61 crystals, our DFT code and VASP agreed within 0.05 eV on a centre and 1 point on a share nine times in ten, but another choice of orbitals often changes a share by 10 to 60% of itself, and typically moves a centre by 0.1 eV, or by 0.3 for an early metal's d and 0.7 for a metal's p."}, "notes": ["Our DFT code projects the states on free atoms' orbitals, made orthogonal by Löwdin's method, and our own script averages over energy, so counts and shares are approximate.", "A shell's centre is the mean energy of the middle 80% of its filled states, over all its element's atoms, and its marks are the means around their 10% and 90% points. Its count includes its share of the bonds, so a formally empty shell has one too.", "Energies are from the Fermi level, and states are counted down to −12 eV, or −17 for P 3p. A shell may have gaps between its marks, so its centre is a mean and needn't be a level. Weight in a distant band can pull a mark far out, and the centre too.", "Densities of states are of both spins, and are converged to about 5%, except beside narrow peaks and in dips. Those at the Fermi level are averaged over about 0.1 eV, so beside a steep edge they take in its tail.", "The rest of the states lies in shells that aren't named, such as most elements' outer s, or in no orbital, as between the atoms. Most metals' empty p shells aren't projected on, so their neighbours' counts and shares take in part of that weight.", "These states are calculated without spin–orbit coupling, which would split Ir 5d."], "values": {"filled_shells": {"Ni 3d": {"electrons_per_atom": 8.9, "centre_eV": -2.68, "lower_mark_eV": -4.9, "upper_mark_eV": -1.5}, "Ir 5d": {"electrons_per_atom": 7.9, "centre_eV": -4.14, "lower_mark_eV": -7.3, "upper_mark_eV": -1.5}, "P 3p": {"electrons_per_atom": 3.6, "centre_eV": -6.8, "lower_mark_eV": -8.4, "upper_mark_eV": -3.1}}, "states_at_the_fermi_level_per_eV_per_atom": 0.5, "mean_states_per_eV_per_atom_in_ranges_from_the_fermi_level": {"−1.5 to 0 eV": 0.4, "−0.3 to 0 eV": 0.44, "0 to 0.3 eV": 0.54, "0 to 1.5 eV": 0.52}, "shares_at_the_fermi_level_percent": {"Ni 3d": 42, "Ir 5d": 32, "P 3p": 16, "the rest": 11}, "states_at_the_fermi_level_per_eV_per_atom_of_its_element": {"Ni 3d": 0.62, "Ir 5d": 0.48, "P 3p": 0.23}}, "structure": {"cell": {"a": 5.387}, "sites": [["Ni", "4a", 0, 0, 0], ["Ir", "4b", 0.5, 0.5, 0.5], ["P", "4c", 0.25, 0.25, 0.25]], "relaxed_in": "r²SCAN", "starting_structure": "a calculated one from the Alexandria database"}, "ground_state": {"method": "r²SCAN", "program": "our DFT code", "energy_above_hull_meV_per_atom": 0, "magnetic_order": "none"}, "notes_on_the_results": {"notes": ["Within 1.5 eV of the Fermi level the density of states, per eV and atom and averaged over about 0.1 eV, is highest (1.04) at the lower end of that range. Within 1.5 eV of the Fermi level it is lowest (0.20) at −0.40 eV."]}, "run_times": {"this_property": ["Our DFT code, r²SCAN single point with density of states (3 atoms, 11×11×11 k-mesh, 21×21×21 k-mesh for the density of states): 13 s on 4 vCPUs (AMD EPYC)."]}}